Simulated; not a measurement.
{"material": "rutile TiO₂ with 3 Hf for Ti in 8 formula units, with its cations in a quasi-random order, stress-free", "wanted": "its energy against competing phases", "series": ["rutile TiO₂ with 3 M for Ti in 8 formula units, with its cations in a quasi-random order, stress-free: M changes", "rutile TiO₂ with n times 1 Hf for Ti, with its cations in a quasi-random order, stress-free: the share changes"], "method": "Plane-wave PAW DFT in VASP 6.6.1 (a patched build, r10), at 0 K and without spin, in a neutral periodic cell, Ti₅Hf₃O₁₆. It has a cutoff of 600 eV, mostly the GW potentials, a correction for Pulay stress, and 16 k-points, moved a quarter of a step off Γ. Its cations' order is the one in that cell whose pair correlations are nearest to a random alloy's. The learned potential PET-MAD searched for distortions from 34 shaken starts, and PBEsol relaxed its lowest minimum. As the cell repeats, its added Hf atoms form endless rows of sites under 4.7 Å apart. Each functional relaxed the atoms and the lattice itself, and went on downhill wherever a vibration at Γ was unstable, alone or with a strain, whose stiffness was taken from the learned potential. So only distortions with this cell's period were tried. Each other phase has its own search and relaxations, in a cell and on a k-mesh of its own. The α-PbO₂-type, brookite and baddeleyite-type cells had no test of their vibrations in DFT. HSE06's energies are for the r²SCAN+rVV10 structures, as PBEsol's on a fine k-mesh plus the hybrid's change from it on a coarse one.", "definitions": "A formula unit is that of the undoped host, TiO₂, with its share of any added or missing atoms. Energies have no zero-point or thermal part, and no surfaces. A cell's framework is the bonds of the cations on Ti's sites, up to 1.3 times each one's mean length. The cell counts as its phase while it keeps most of the ideal framework's bonds, gains few others, and keeps roughly its shape, so it may be tilted, distorted, or rebuilt around a dopant. Coordinations are Hoppe's effective ones.", "known_errors": ["Against measurements, where the first method is judged by marks that were set beforehand.", "The enthalpy from undoped rutile to anatase, brookite and α-PbO₂-type TiO₂, in r²SCAN+rVV10, PBEsol, the LDA and HSE06: 3 changes are off by 169%, 287%, 240% and 305% of their mean size (mark 50%); the sign is right in 0, 0, 0 and 0 of 3 (mark 100%). That misses.", "Every method here puts undoped anatase, brookite and α-PbO₂-type TiO₂ below rutile, though all three are measured to lie above it.", "In four cases, finer k-meshes moved these energies by up to 1.5 meV per formula unit (6% of that difference), and HSE06's by up to 4 meV (1% of that one).", "A doped cell is one arrangement, and not an average over them. So the arrangement, and the cell's shape, can decide the sign of a change, and of a trend with the share.", "The learned potential slightly favours polar forms. Of the first 135 cells that were searched again from another seed, two ended lower, by 1 and 4 meV per formula unit. "], "the anatase phase's energy over the rutile one's, in meV per formula unit": {"r²SCAN+rVV10": 1.2, "PBEsol": -62.3, "LDA": -38.4, "HSE06": -88.6, "methods_agree_on_the_sign": "too close to tell"}, "the α-PbO₂-type phase's energy over the rutile one's, in meV per formula unit": {"r²SCAN+rVV10": -37.1, "PBEsol": -30.4, "LDA": -41.6, "HSE06": -14.8, "methods_agree_on_the_sign": "yes"}, "the brookite phase's energy over the rutile one's, in meV per formula unit": {"r²SCAN+rVV10": -13.0, "PBEsol": -37.9, "LDA": -33.7, "HSE06": -37.8, "methods_agree_on_the_sign": "yes"}, "the baddeleyite-type phase's energy over the rutile one's, in meV per formula unit": {"r²SCAN+rVV10": -13.2, "PBEsol": -37.4, "LDA": -96.3, "HSE06": 58.6, "methods_agree_on_the_sign": "no"}, "changes": {"from": "rutile TiO₂, stress-free", "the anatase phase's energy over the rutile one's, in meV per formula unit": {"r²SCAN+rVV10": 5.5, "PBEsol": 0.5, "LDA": -3.8, "HSE06": 2.7, "methods_agree_on_the_sign": "no"}, "the α-PbO₂-type phase's energy over the rutile one's, in meV per formula unit": {"r²SCAN+rVV10": -10.5, "PBEsol": -8.0, "LDA": -13.1, "HSE06": -8.6, "methods_agree_on_the_sign": "yes"}, "the brookite phase's energy over the rutile one's, in meV per formula unit": {"r²SCAN+rVV10": 2.7, "PBEsol": 3.4, "LDA": -2.3, "HSE06": 3.0, "methods_agree_on_the_sign": "no"}, "the baddeleyite-type phase's energy over the rutile one's, in meV per formula unit": {"r²SCAN+rVV10": -68.1, "PBEsol": -51.3, "LDA": -53.6, "HSE06": -67.7, "methods_agree_on_the_sign": "yes"}}, "each_phase_in_r²SCAN+rVV10": {"rutile": {"space_group": "Imm2", "a_b_c_A": [4.692, 4.692, 3.053], "volume_per_formula_unit_A3": 33.59, "mean_bond_A_and_coordination": {"Ti": [1.954, 5.6], "Hf": [2.065, 6.0]}, "framework's_bonds": {"ideal": 48, "lost": 0, "new": 0}, "largest_shift_from_an_ideal_site_A": 0.19, "HSE06_gap_eV": 3.92}, "anatase": {"space_group": "P2", "a_b_c_A": [3.849, 3.849, 9.953], "volume_per_formula_unit_A3": 36.87, "mean_bond_A_and_coordination": {"Hf": [2.057, 6.0], "Ti": [1.955, 5.9]}, "framework's_bonds": {"ideal": 48, "lost": 0, "new": 0}, "largest_shift_from_an_ideal_site_A": 0.12, "HSE06_gap_eV": 3.82}, "α-PbO₂-type": {"space_group": "P1", "a_b_c_A": [4.701, 5.595, 4.984], "volume_per_formula_unit_A3": 32.78, "mean_bond_A_and_coordination": {"Hf": [2.06, 5.8], "Ti": [1.943, 5.3]}, "framework's_bonds": {"ideal": 48, "lost": 0, "new": 0}, "largest_shift_from_an_ideal_site_A": 0.17, "HSE06_gap_eV": 4.55}, "brookite": {"space_group": "P1", "a_b_c_A": [9.46, 5.551, 5.245], "volume_per_formula_unit_A3": 34.43, "mean_bond_A_and_coordination": {"Ti": [1.953, 5.7], "Hf": [2.064, 5.9]}, "framework's_bonds": {"ideal": 48, "lost": 0, "new": 0}, "largest_shift_from_an_ideal_site_A": 0.2, "HSE06_gap_eV": 4.25}, "baddeleyite-type": {"space_group": "P1", "a_b_c_A": [4.918, 4.981, 5.144], "volume_per_formula_unit_A3": 31.07, "mean_bond_A_and_coordination": {"Hf": [2.098, 6.7], "Ti": [1.997, 6.1]}, "framework's_bonds": {"ideal": 56, "lost": 0, "new": 0}, "largest_shift_from_an_ideal_site_A": 0.14, "HSE06_gap_eV": 4.16}}, "run_times": ["a search with the learned potential PET-MAD, 5 runs (24 atoms): 58 to 77 s each on 16 vCPUs (AMD EPYC, Intel Xeon).", "PBEsol relaxation in VASP, 11 runs (24 atoms): 59 to 366 s each on 16 vCPUs (AMD EPYC, Intel Xeon).", "PBEsol forces on displaced atoms in VASP, 7 runs (24 atoms): 943 to 1,951 s each on 16 vCPUs (AMD EPYC, Intel Xeon).", "r²SCAN+rVV10 relaxation in VASP, 5 runs (24 atoms): 367 to 1,218 s each on 16 vCPUs (AMD EPYC, Intel Xeon).", "PBEsol permittivity and Born charges by perturbation theory in VASP, 3 runs (24 atoms): 710 to 2,039 s each on 16 vCPUs (AMD EPYC, Intel Xeon).", "r²SCAN+rVV10 forces on displaced atoms in VASP, 8 runs (24 atoms): 466 to 1,558 s each on 16 vCPUs (AMD EPYC).", "r²SCAN+rVV10 relaxation under constant forces in VASP (24 atoms): 1,088 s on 16 vCPUs (AMD EPYC).", "r²SCAN+rVV10 levels on a fine mesh in VASP (24 atoms): 423 s on 16 vCPUs (Intel Xeon).", "PBEsol relaxation under constant forces in VASP (24 atoms): 452 s on 16 vCPUs (AMD EPYC).", "PBEsol levels on a fine mesh in VASP, 6 runs (24 atoms): 162 to 538 s each on 16 vCPUs (AMD EPYC, Intel Xeon).", "LDA relaxation in VASP, 5 runs (24 atoms): 126 to 1,130 s each on 16 vCPUs (AMD EPYC).", "LDA forces on displaced atoms in VASP, 3 runs (24 atoms): 193 to 847 s each on 16 vCPUs (AMD EPYC).", "LDA permittivity and Born charges by perturbation theory in VASP (24 atoms): 1,189 s on 16 vCPUs (AMD EPYC).", "LDA relaxation under constant forces in VASP (24 atoms): 279 s on 16 vCPUs (AMD EPYC).", "LDA levels on a fine mesh in VASP (24 atoms): 173 s on 16 vCPUs (Intel Xeon).", "HSE06 single point in VASP, 5 runs (24 atoms): 700 to 941 s each on 32 vCPUs (AMD EPYC, Intel Xeon).", "dielectric-dependent hybrid single point in VASP (24 atoms): 1,063 s on 32 vCPUs (AMD EPYC)."]}